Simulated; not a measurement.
{"material": "amorphous Ga₆₇In₁₈Zn₉Al₆ oxide", "nominal_atomic_percent": {"Al": 2.44, "Ga": 27.29, "In": 7.33, "O": 59.27, "Zn": 3.67}, "how_its_cells_were_made": "The learned potential PET-MAD-S 1.6 cooled 6 melts of about 101 atoms (starting temperature 2900 to 3300 K) at 64 to 73 K/ps, with its pressure corrected to DFT's, to 45% of their starting temperature, and then to 300 K in a few ps. VASP, in r²SCAN+rVV10 without spin, then relaxed each glass's atoms and volume at 0 K. Springs kept the hot anions from pairing. So fast a quench leaves more disorder than a real glass has, and the composition may really crystallise or unmix.", "cell": "Number 6 of 6. One cell's values scatter about the glass's.", "atoms_in_the_cell": {"Al": 3, "Ga": 28, "In": 7, "O": 61, "Zn": 4}, "structure": {"method": "A learned potential's quench, last relaxed in r²SCAN+rVV10 by our DFT code.", "cubic_cell_side_angstrom": 10.724, "positions_angstrom": {"Al": [[6.23, 10.22, 0.55], [0.97, 1.17, 0.82], [4.55, 9.69, 8.76]], "Ga": [[6.89, 2.27, 3.65], [6.21, 6.22, 5.11], [3.03, 5.48, 5.02], [9.0, 7.85, 3.64], [5.82, 7.14, 8.61], [0.55, 1.55, 8.89], [7.8, 3.69, 6.48], [8.59, 0.76, 6.06], [3.99, 7.62, 2.95], [2.71, 8.86, 5.36], [10.36, 2.64, 2.91], [9.11, 3.87, 9.5], [3.77, 6.49, 10.52], [10.37, 10.2, 3.56], [2.36, 3.07, 2.63], [3.42, 9.58, 1.04], [9.34, 5.04, 4.66], [0.84, 6.09, 9.84], [0.54, 4.03, 7.15], [4.81, 4.31, 7.48], [3.79, 0.32, 4.0], [3.31, 1.44, 7.59], [9.98, 5.61, 1.56], [1.48, 9.16, 8.32], [7.25, 8.58, 6.58], [3.17, 3.33, 10.08], [7.9, 7.76, 0.65], [4.73, 4.8, 2.37]], "In": [[1.32, 1.22, 5.39], [8.42, 1.36, 0.89], [6.51, 9.68, 3.56], [6.58, 1.8, 8.86], [9.06, 10.07, 9.04], [0.48, 8.51, 0.96], [8.74, 6.57, 8.28]], "O": [[4.43, 9.52, 5.3], [3.2, 4.52, 3.49], [4.65, 10.19, 10.53], [0.84, 2.89, 1.46], [10.68, 3.32, 8.81], [6.17, 3.1, 7.2], [3.49, 3.65, 1.19], [5.16, 5.7, 0.79], [5.11, 2.64, 10.23], [0.23, 10.52, 8.31], [6.8, 6.76, 6.96], [1.97, 10.24, 4.33], [10.64, 0.75, 2.3], [7.49, 4.87, 4.99], [9.74, 6.79, 5.03], [8.62, 6.8, 2.09], [3.47, 1.37, 5.71], [7.81, 2.23, 5.27], [1.08, 2.75, 4.07], [9.32, 8.81, 0.05], [5.25, 6.36, 3.44], [2.83, 7.26, 4.37], [6.47, 0.78, 1.7], [5.05, 0.66, 8.0], [6.02, 8.96, 8.03], [3.25, 7.7, 1.23], [3.33, 1.41, 2.55], [1.16, 7.97, 9.66], [7.38, 0.11, 10.08], [10.16, 0.32, 5.23], [4.19, 7.84, 9.29], [1.73, 10.21, 0.82], [1.36, 2.11, 7.23], [7.25, 10.25, 5.81], [0.78, 6.44, 1.04], [8.56, 9.65, 3.31], [5.23, 5.37, 8.9], [8.53, 2.29, 2.71], [7.32, 6.96, 9.81], [7.75, 3.03, 10.37], [5.69, 0.85, 4.16], [8.48, 1.17, 7.86], [8.16, 4.58, 8.1], [10.17, 1.07, 10.47], [3.47, 3.22, 8.17], [4.31, 9.5, 2.72], [2.95, 10.25, 8.17], [9.78, 3.88, 6.03], [8.86, 8.53, 7.58], [7.14, 7.87, 4.65], [5.88, 3.4, 2.65], [2.51, 5.24, 9.88], [9.67, 5.33, 10.46], [0.04, 5.93, 8.06], [6.58, 8.76, 1.42], [1.61, 5.15, 6.11], [0.07, 8.48, 3.05], [4.64, 5.37, 5.96], [9.97, 4.54, 3.03], [1.59, 8.33, 6.68], [2.02, 1.78, 10.08]], "Zn": [[5.46, 0.36, 6.12], [6.09, 4.38, 10.42], [4.9, 2.07, 1.44], [0.51, 6.82, 6.3]]}}, "density": {"method": "The volume that VASP's r²SCAN+rVV10 gave after the learned potential's quench.", "known_error": "It was 4% from the measured density (root mean square) in 45 oxide glasses and dense films.", "g_per_cm3": 5.49}, "thermal_conductivity": {"method": "Calculated by the harmonic theory of Allen and Feldman, in r²SCAN+rVV10 without spin, by our plane-wave PAW DFT code. That relaxed the cell's atoms again at its volume, to 0.003 eV/Å, and found its force constants by perturbation theory, at 500 eV and Γ. They were interpolated to 4×4×4 wavevectors, with the long-ranged forces of the Born charges. A mode's diffusivity sums its couplings to the others by the heat flux, and we gave that sum's delta function a Gaussian's standard deviation of 1.1 meV, which is four spacings of the lower half of the modes. The modes have Bose–Einstein statistics, and the structure is frozen at every temperature. Anharmonicity, the long free paths of sound waves, any electrons' heat and a film's interfaces are left out.", "known_error": "It usually reads low, and it failed its check on films. For about 55 bulk oxide glasses at room temperature, it gave a median 0.8 of the measured value, and 0.65 to 1.1 for eight in ten. About a quarter of those were measured as diffusivities, which we multiplied by our own heat capacities. For 19 oxide and nitride films the median was 0.8 too, but that range was 0.5 to 1.6, and it predicted the changes between one laboratory's films no better than assuming none. In–Zn and In–Ga–Zn oxides read 0.45 to 0.75, and no oxide of Hf or Zr could be checked. Other temperatures are nearly unchecked, and the cold values can be much lower still, as Si₃N₄'s was at 100 K.", "at_300_k_w_per_m_k": 0.854, "along_x_y_and_z_at_300_k_w_per_m_k": [0.833, 0.842, 0.887], "by_temperature_w_per_m_k": {"100 K": 0.461, "150 K": 0.619, "200 K": 0.727, "250 K": 0.801, "300 K": 0.854, "400 K": 0.919, "500 K": 0.955, "600 K": 0.976}}, "dielectric_response": {"method": "Perturbation theory in r²SCAN+rVV10 by our DFT code, on a shifted 2×2×2 mesh, with the ions' part from the harmonic modes at Γ. One soft mode can dominate that part in a cell.", "known_error": "These weren't themselves checked against measurements. In 356 oxide cells both constants were a median 2% above those of a method in VASP, whose static constant erred by about 25% against measured oxides. That one was 1.6 to 1.8 times too high for five of nine films with much La or Zr, and only 0.4 to 0.6 of the four highest measured constants, those of Nb₂O₅, SrTa₂O₆, LaLuO₃ and a bismuth borate.", "electronic_dielectric_constant": 3.71, "static_dielectric_constant": 13.3, "mean_born_charges_e": {"Al": 2.82, "Ga": 2.96, "In": 3.21, "O": -2.0, "Zn": 2.14}}, "run_times": ["r²SCAN+rVV10 relaxation, perturbation theory with a field and Allen–Feldman sums in our DFT code (103 atoms): 608 s on 16 vCPUs (AMD EPYC)."]}